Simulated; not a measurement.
{"formula": "ZnTe", "space_group": "F-43m", "property": "relaxed structure and ground state", "method": {"name": "r²SCAN", "program": "VASP 6.6.1", "in_general": "The crystal is relaxed with density functional theory in VASP, a plane-wave PAW code, using r²SCAN, a meta-GGA functional, with spin. DFT starts from a learned potential's guess (PET-MAD or PET-OMat) where that lies near the starting structure, and from the starting structure too where the guess goes far. A few collinear magnetic orders are tried wherever a moment survives, and the relaxation keeps the starting symmetry unless such an order lowers it. All this is at 0 K, for perfectly ordered crystals, without zero-point energy, spin–orbit coupling, a Hubbard U or long-range dispersion forces. VASP gives the energies, forces and stresses, and our own optimiser moves the atoms and the cell, with the stress corrected for the finite cutoff.", "caveats": ["Spin–orbit coupling, which is left out, may narrow this gap. In our tests on 257 tellurides, pooled over methods from PBE and r²SCAN to hybrids and G₀W₀, it took 0.2 eV off the gap in the median, and up to 0.6."]}, "structure": {"cell": {"a": 6.118}, "sites": [["Zn", "4a", 0, 0, 0], ["Te", "4c", 0.25, 0.25, 0.25]], "relaxed_in": "r²SCAN", "starting_structure": "a measured one from the Crystallography Open Database", "before_relaxation": {"space_group": "F-43m", "cell": {"a": 6.079}, "sites": [["Zn", "4a", 0, 0, 0], ["Te", "4c", 0.25, 0.25, 0.25]]}}, "values": {"volume_Å3_per_atom": 28.62, "density_g_per_cm3": 5.6, "formation_energy_eV_per_atom": -0.57, "cohesive_energy_eV_per_atom": 2.43, "band_gap_eV": 1.77, "least_direct_gap_eV": 1.77, "magnetic_order": "none"}, "measured": ["Measured at an unlisted temperature: a = 6.089 Å (Juza et al., Zeitschrift für anorganische und allgemeine Chemie 285, 61, 1956; COD 1540181). The relaxed volume is 1.4% larger.", "The calculation began from the structure of COD 1523214 (Baudour et al., Journal of Physics and Chemistry of Solids, 1989, doi:10.1016/0022-3697(89)90493-9)."], "notes_on_the_results": {"notes": ["Relaxed ZnTe: space group F-43m, 2 atoms in the primitive cell, 28.62 Å³ per atom, 5.60 g/cm³", "Neighbours: Zn has 4 Te at 2.65 Å [ZnTe₄ tetrahedron]. Te has 4 Zn at 2.65 Å.", "Formation energy: −0.570 eV per atom, from hcp Zn (space group P6_3/mmc) and trigonal Te (space group P3_121).", "Magnetism: no moments survive from a start with parallel spins.", "Band gap (r²SCAN): 1.77 eV, direct, at Γ. Spin–orbit coupling, which is left out, may narrow this gap. In our tests on 257 tellurides, pooled over methods from PBE and r²SCAN to hybrids and G₀W₀, it took 0.2 eV off the gap in the median, and up to 0.6."]}, "run_times": {"this_calculation": ["VASP, r²SCAN single point, 2 runs (2 atoms): 22 s (7×7×7 k-mesh) and 24 s (5×5×5 k-mesh, spin-polarised, light settings) on 4 vCPUs (AMD EPYC).", "The learned potential PET-OMat, finite-difference Hessian to precondition DFT's relaxation (2 atoms): 9 s on 4 vCPUs (AMD EPYC).", "VASP, r²SCAN relaxation (2 atoms, 5×5×5 k-mesh, 3 steps): 86 s on 4 vCPUs (AMD EPYC).", "VASP, r²SCAN single point with band energies (2 atoms, 6×6×6 k-mesh, bands at 54 k-points): 39 s on 4 vCPUs (AMD EPYC).", "Together these used 12 vCPU-minutes."]}}